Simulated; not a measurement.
{"material": "amorphous Si₈₅B₁₅ at 2.456 g/cm³", "family": "covalent amorphous films", "design": {"base": "Si", "second": "B", "second_percent": 15, "third": null, "third_percent": 0, "fourth": null, "fourth_percent": 0, "packing": 105}, "nominal_atomic_percent": {"B": 15.0, "Si": 85.0}, "method": "One cell of this glass, which learned potentials quenched from the melt and DFT then relaxed. One cell's values scatter about the glass's. Springs hindered gas molecules from forming while it was hot, and where there is Si they also hinder any O from bonding to C or H. The density is an input. So fast a quench leaves far more dangling bonds than a real film has, and the composition may really crystallise or unmix. VASP then calculated the cells in r²SCAN+rVV10 at one k-point, without spin. A cell counts as relaxed if no force is over 0.15 eV/Å. A learned potential proposes how the ions follow a strain or a field, and directions in which it slides are pinned. That can leave one cell's modulus a fifth too high. The moduli are Voigt's averages, an upper bound. Neighbours are counted within 0.4 Å of the sum of their covalent radii but not across four-membered rings, and their means are over the atoms other than hydrogen. The mean bond length averages each kind of bond's median, and leaves out bonds to hydrogen. The formation energy is from the elements' crystals and molecules, whose runs had their own cutoff and k-meshes, with no correction. The electrons' responses are plain r²SCAN's. The spectrum is of independent electrons on a finer mesh, with the empty bands raised by HSE06's shift. The index is at 633 nm, from ε∞ in a finite field, with that spectrum's dispersion. A defect's absorption can pull a cell's index below √ε∞.", "check_against_measurements": {"summary": "Against measurements on deposited films, at their measured densities, this method's mean error, and its root-mean-square error in a change, were: Young's modulus 15% high and 31% (9 cases, and 4 with no value); index 31% high and 76% (10 cases, and 7 with no value); dielectric constant κ 4% low and 23% (13 cases, and 1 with no value). Over amorphous materials of all sorts, they were 1% high and 2% for 50 bond lengths, and 1% high and 13% for 53 coordination numbers. The index did no better than predicting no change. No formation energy or thermal conductivity was compared.", "properties": {"Young's modulus": {"bar": "missed, with an error in a change of 31%, against a bar of 22% and 143% for predicting no change", "least_change_taken_as_resolved": "37%"}, "dielectric constant κ": {"bar": "missed, with an error in a change of 23%, against a bar of 15% and 40% for predicting no change", "least_change_taken_as_resolved": "27%"}, "mean bond length": {"bar": "missed, with an error in a change of 2.7% among films, against a bar of 2% and 22% for predicting no change", "least_change_taken_as_resolved": "4%"}, "mean coordination number": {"bar": "missed, with an error in a change of 13% (15% among films), against a bar of 10% and 69% for predicting no change", "least_change_taken_as_resolved": "17%"}}, "failed": {"refractive index": "an error in a change of 76%, against a bar of 3.5% and 18% for predicting no change"}}, "atoms_in_the_cell": {"B": 16, "Si": 88}, "density_g_per_cm3": 2.456, "youngs_modulus_gpa": 135.242, "mean_coordination": 4.154, "mean_bond_length_angstrom": 2.231, "formation_energy_ev_per_atom": 0.278, "pressure_gpa": 3.178, "bulk_modulus_gpa": 98.547, "shear_modulus_gpa": 53.192, "hse06_gap_between_levels_at_gamma_ev": 0.39, "failures": ["It gave no response to a field. Its ε∞ was very uneven or far too large, as a level in the gap can make it, and is left out."], "structure_from_the_learned_potential": {"cubic_cell_side_angstrom": 12.137, "positions_angstrom": {"B": [[5.087, 6.919, 1.184], [11.529, 1.925, 1.262], [6.405, 7.879, 2.029], [6.59, 6.144, 7.084], [6.785, 6.953, 0.72], [4.708, 9.567, 0.165], [5.591, 8.702, 11.125], [3.749, 4.456, 7.402], [8.149, 3.841, 8.465], [4.263, 7.932, 12.098], [3.634, 4.483, 5.631], [9.582, 11.122, 4.663], [4.766, 8.602, 1.663], [5.631, 7.008, 11.632], [7.585, 4.72, 7.124], [10.238, 0.788, 1.196]], "Si": [[6.993, 11.405, 2.319], [7.137, 7.701, 8.184], [1.172, 11.831, 4.428], [2.618, 7.6, 10.9], [4.322, 8.586, 5.459], [10.592, 7.313, 9.101], [8.503, 6.145, 0.213], [1.484, 8.554, 2.543], [5.28, 0.909, 11.475], [11.236, 10.918, 3.595], [9.978, 2.989, 4.193], [1.599, 4.631, 8.154], [3.73, 4.216, 11.287], [7.269, 0.792, 10.337], [4.925, 5.353, 4.181], [10.617, 3.564, 1.925], [10.871, 11.028, 1.312], [3.115, 1.422, 7.097], [1.573, 1.938, 4.05], [7.272, 1.151, 6.294], [4.651, 2.722, 8.197], [0.909, 10.216, 0.899], [10.566, 1.588, 10.184], [5.821, 2.063, 4.73], [10.053, 3.239, 8.552], [11.821, 8.748, 3.98], [7.523, 8.03, 3.742], [11.191, 9.217, 10.369], [7.767, 4.667, 10.259], [1.026, 10.907, 6.572], [6.835, 4.049, 3.863], [3.832, 2.212, 10.278], [2.518, 7.589, 6.483], [3.904, 11.258, 11.76], [9.87, 7.421, 3.565], [6.075, 7.05, 5.332], [5.579, 5.387, 10.545], [7.924, 9.875, 7.637], [2.395, 11.966, 1.25], [7.78, 10.317, 4.213], [10.042, 9.126, 0.265], [1.247, 9.446, 10.873], [2.391, 11.252, 9.984], [5.352, 8.899, 9.082], [7.214, 2.973, 1.846], [5.563, 4.462, 6.415], [5.154, 2.028, 1.367], [0.092, 2.334, 11.564], [9.005, 0.9, 4.693], [8.473, 7.044, 10.024], [7.981, 9.103, 11.207], [1.382, 1.916, 1.734], [8.982, 1.495, 11.79], [8.528, 1.01, 2.3], [8.719, 3.775, 0.289], [6.999, 2.203, 8.399], [3.893, 5.554, 2.116], [1.231, 2.292, 8.2], [0.104, 4.641, 11.416], [10.515, 11.397, 9.637], [6.569, 9.58, 0.916], [1.705, 1.327, 10.254], [12.021, 2.977, 5.211], [3.224, 11.394, 3.325], [8.213, 10.893, 9.712], [0.535, 8.677, 6.159], [11.985, 5.433, 1.469], [5.196, 0.501, 3.115], [11.431, 5.081, 9.264], [11.329, 1.901, 7.124], [10.335, 7.047, 1.314], [10.29, 6.141, 5.469], [3.429, 7.628, 8.686], [8.596, 4.493, 5.378], [2.151, 5.765, 5.064], [10.583, 8.007, 6.887], [3.644, 9.155, 3.254], [3.535, 2.544, 5.117], [4.81, 10.153, 7.132], [6.642, 11.09, 6.145], [3.301, 3.439, 1.29], [1.75, 6.253, 2.686], [2.96, 11.353, 7.724], [11.215, 11.733, 7.477], [1.991, 5.43, 10.403], [4.896, 5.865, 8.36], [9.832, 10.217, 6.416], [0.237, 5.063, 6.101]]}}, "structure_relaxed_by_dft": {"cubic_cell_side_angstrom": 12.137, "positions_angstrom": {"B": [[5.049, 6.887, 1.203], [11.655, 1.957, 1.423], [6.353, 7.891, 2.029], [6.625, 6.058, 7.058], [6.732, 7.002, 0.7], [4.61, 9.506, 0.143], [5.333, 8.593, 11.085], [3.635, 4.549, 7.363], [8.239, 3.9, 8.539], [4.124, 7.835, 0.012], [3.623, 4.541, 5.589], [9.594, 11.217, 4.659], [4.693, 8.576, 1.663], [5.546, 6.97, 11.637], [7.749, 4.738, 7.166], [10.567, 0.703, 1.483]], "Si": [[6.996, 11.346, 2.158], [7.118, 7.656, 8.184], [1.247, 11.849, 4.466], [2.527, 7.497, 10.899], [4.348, 8.578, 5.487], [10.557, 7.369, 9.096], [8.459, 6.225, 0.182], [1.516, 8.54, 2.598], [5.245, 0.926, 11.426], [11.286, 11.005, 3.624], [9.953, 2.994, 4.136], [1.616, 4.54, 8.06], [3.574, 4.179, 11.233], [7.113, 0.776, 10.125], [4.947, 5.392, 4.171], [10.639, 3.574, 1.936], [11.105, 10.96, 1.291], [3.135, 1.509, 7.1], [1.636, 1.95, 4.097], [7.268, 1.142, 6.355], [4.675, 2.845, 8.242], [1.097, 10.14, 0.901], [10.483, 1.505, 10.313], [5.883, 2.038, 4.711], [10.093, 3.143, 8.631], [11.837, 8.814, 3.988], [7.521, 8.112, 3.728], [11.259, 9.227, 10.386], [7.734, 4.663, 10.316], [1.099, 10.951, 6.608], [6.835, 4.044, 3.893], [3.74, 2.17, 10.22], [2.512, 7.566, 6.42], [3.91, 11.268, 11.788], [9.873, 7.483, 3.592], [6.116, 7.063, 5.316], [5.509, 5.312, 10.598], [7.955, 9.827, 7.586], [2.462, 11.973, 1.303], [7.789, 10.433, 4.146], [10.162, 9.14, 0.291], [1.313, 9.442, 10.828], [2.434, 11.275, 9.998], [5.26, 8.774, 9.058], [7.263, 2.974, 1.875], [5.535, 4.393, 6.361], [5.194, 2.086, 1.299], [0.017, 2.248, 11.65], [9.254, 0.962, 5.117], [8.442, 7.174, 10.074], [8.161, 9.261, 11.277], [1.497, 1.939, 1.798], [8.634, 1.662, 11.61], [8.557, 0.907, 1.71], [8.743, 3.87, 0.369], [6.995, 2.307, 8.353], [3.88, 5.539, 2.133], [1.156, 2.225, 8.146], [12.111, 4.564, 11.516], [10.526, 11.38, 9.656], [6.529, 9.48, 0.743], [1.582, 1.294, 10.23], [12.011, 2.975, 5.173], [3.297, 11.387, 3.372], [8.227, 10.912, 9.634], [0.579, 8.733, 6.17], [11.967, 5.468, 1.522], [5.251, 0.518, 3.034], [11.303, 5.123, 9.428], [11.2, 1.842, 7.036], [10.326, 7.077, 1.344], [10.29, 6.15, 5.469], [3.321, 7.497, 8.657], [8.619, 4.484, 5.372], [2.084, 5.743, 5.04], [10.625, 8.021, 6.856], [3.677, 9.148, 3.291], [3.603, 2.571, 5.101], [4.8, 10.146, 7.143], [6.637, 11.067, 6.147], [3.313, 3.458, 1.281], [1.75, 6.251, 2.704], [3.035, 11.434, 7.757], [11.261, 11.676, 7.515], [1.774, 5.371, 10.343], [4.989, 5.864, 8.398], [9.864, 10.214, 6.391], [0.187, 5.039, 6.132]]}}, "run_times": ["melt and quenches on learned NEPs in LAMMPS, and an anneal on PET-MAD-S 1.6, 6 runs (97 to 104 atoms): 2,936 to 3,270 s each on 4 vCPUs (AMD EPYC).", "r²SCAN+rVV10 relaxation in VASP, 6 runs (97 to 104 atoms): 278 to 747 s each on 16 vCPUs (AMD EPYC, Intel Xeon).", "r²SCAN response to a field in VASP, with no result, 3 runs: 47 to 69 s each on 16 vCPUs (AMD EPYC).", "r²SCAN+rVV10 elastic constants in VASP, 6 runs (97 to 104 atoms): 420 to 972 s each on 16 vCPUs (AMD EPYC, Intel Xeon).", "HSE06 levels in VASP, 4 runs (97 to 104 atoms): 70 to 106 s each on 16 vCPUs (AMD EPYC, Intel Xeon).", "r²SCAN optical spectrum in VASP, 4 runs (97 to 104 atoms): 251 to 472 s each on 16 vCPUs (AMD EPYC, Intel Xeon).", "r²SCAN response to a field in VASP (104 atoms): 1,487 s on 16 vCPUs (Intel Xeon).", "r²SCAN+rVV10 force constants in VASP (104 atoms): 502 s on 16 vCPUs (Intel Xeon)."]}